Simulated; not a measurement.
{"formula": "CaMoSiO5", "space_group": "C2/c", "property": "vacancy", "of": {"defect": "Mo vacancy", "charge": 0}, "method": {"name": "r²SCAN+U (U = 2.7 eV on Mo) supercell, relaxed in a fixed cell", "program": "dft", "known_error": ""}, "notes": ["Only the neutral defect was calculated, though in a crystal with a gap a charged one may cost less.", "The remaining notes are on the crystal's structure and ground state.", "The gap in r²SCAN+U may be too narrow, but a U on Mo or W can also open a gap in a crystal that is really a metal.", "r²SCAN+U can choose the wrong magnetic order, or give one to a crystal that really has none."], "structure": {"cell": {"a": 6.664, "b": 8.866, "c": 7.207, "beta": 114.07}, "sites": [["Ca", "4e", 0, 0.3335, 0.25], ["Mo", "4a", 0, 0, 0], ["Si", "4e", 0, 0.681, 0.25], ["O", "4e", 0, 0.0755, 0.25], ["O", "8f", 0.109, 0.2167, 0.6261], ["O", "8f", 0.1786, 0.4346, 0.9099]], "relaxed_in": "r²SCAN+U (U = 2.7 eV on Mo)", "starting_structure": "a calculated one from the Alexandria database"}, "values": {"formation_energy_with_its_atom_put_in_its_element_eV": null, "element_as": null, "change_of_net_moment_muB": null}, "ground_state": {"method": "r²SCAN+U", "program": "dft", "energy_above_hull_meV_per_atom": 18, "magnetic_order": "antiferromagnetic"}, "notes_on_the_results": {"notes": ["Its energy isn't settled. It changes the moments of atoms over 5.3 Å away by up to 0.4 μB, so the supercell has left the crystal's magnetic state. In a supercell of 96 atoms that repeats every 11.1 Å, the calculation gave 4.10 eV for the vacancy, against Mo's fitted energy. The cell's net moment changed by 4.00 μB. A lone vacancy's energy in this crystal may be very different, so nothing here counts as a value. A learned potential (PET-OMat) gave DFT its first guess. Five further starting structures for DFT had a new bond or two between the vacancy's anions, or one anion moved into the empty site. One of the second kind gave the lowest form."]}, "run_times": {"this_property": ["The learned potential PET-OMat, relaxations of a supercell with a vacancy (95 atoms, 1 defect position): 2.8 min on 16 vCPUs (AMD EPYC).", "r²SCAN+U relaxation in a fixed cell, 20 runs (8 k-points, spin-polarised): from 2.8 min (95 atoms, 11 steps) to 13 min (95 atoms, 45 steps) on 16 vCPUs (AMD EPYC), summing to 2.4 h.", "r²SCAN+U single point, 5 runs (spin-polarised): from 14 s (32 atoms, 24 k-points) to 8.1 min (96 atoms, 48 k-points) on 16 vCPUs (AMD EPYC), summing to 19 min.", "Together these used 44 vCPU-hours.", "Its runs, timed or not, include those on the perfect crystal, but not any shared ones behind its element's energy."]}}